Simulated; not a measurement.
{"formula": "ScTaO4", "space_group": "P2/c", "property": "shifts of the vibrations at Γ with pressure", "method": {"name": "harmonic modes at Γ, from force constants by perturbation theory in r²SCAN, in cells with 2% less and more volume, with the shape and atoms relaxed", "program": "The DFT code, with our own scripts for the modes and their slopes", "known_error": "In our tests on 14 insulators without moments, half of 62 measured slopes, all under 10 cm⁻¹ per GPa, were met within 0.4, and nine in ten within 1.1."}, "notes": ["A Grüneisen parameter is −d ln ν/d ln V, and a slope is that times the frequency over the bulk modulus, both at zero pressure and 0 K.", "In our tests, two codes' Grüneisen parameters differed by up to 0.15 for lines above 170 cm⁻¹, and mostly by up to 0.4 for those from 90 to 150, and none under 90 was compared. For a line near 90 cm⁻¹ that pressure softens fast, they were −5.9 and −4.4.", "Polar modes are taken at their transverse frequencies.", "The cell's angles change too, so the axes' changes needn't add up to the volume's.", "The values leave out spin–orbit coupling.", "The remaining notes are on the crystal's structure and ground state.", "In a wide-gap oxide of Ti, V, Nb, Ta, Mo or W, the gap in r²SCAN is typically 0 to 15% below the measured edge of absorption, by our tests."], "caution": "The crystal's structure or ground state is in some doubt; see the notes after the results.", "structure": {"cell": {"a": 4.807, "b": 5.69, "c": 5.11, "beta": 91.42}, "sites": [["Sc", "2e", 0, 0.1771, 0.25], ["Ta", "2f", 0.5, 0.6778, 0.25], ["O", "4g", 0.2358, 0.1159, 0.5944], ["O", "4g", 0.2824, 0.3932, 0.0646]], "relaxed_in": "r²SCAN", "starting_structure": "a calculated one from the Materials Project"}, "values": {"highest_mode_slope_cm-1_per_GPa": 4.4, "highest_mode_gruneisen_parameter": 0.99, "least_gruneisen_parameter_of_modes_from_50_cm-1": -3.02, "modes": [{"frequency_cm-1": 116, "symmetry": "Bg", "allowed_in": "Raman", "gruneisen_parameter": 1.5, "slope_cm-1_per_GPa": 0.9, "kinetic_energy_and_motion": "Ta 89%"}, {"frequency_cm-1": 131, "symmetry": "Ag", "allowed_in": "Raman", "gruneisen_parameter": 0.1, "slope_cm-1_per_GPa": 0.1, "kinetic_energy_and_motion": "Ta 72%, Sc 18%"}, {"frequency_cm-1": 180, "symmetry": "Bu", "allowed_in": "infrared", "gruneisen_parameter": -3.02, "slope_cm-1_per_GPa": -2.9, "kinetic_energy_and_motion": "O 77%, Sc 23%"}, {"frequency_cm-1": 274, "symmetry": "Ag", "allowed_in": "Raman", "gruneisen_parameter": -0.22, "slope_cm-1_per_GPa": -0.3, "kinetic_energy_and_motion": "O 73%, Ta 17%"}, {"frequency_cm-1": 293, "symmetry": "Ag", "allowed_in": "Raman", "gruneisen_parameter": 1.17, "slope_cm-1_per_GPa": 1.8, "kinetic_energy_and_motion": "Sc 62%, O 33%"}, {"frequency_cm-1": 370, "symmetry": "Ag", "allowed_in": "Raman", "gruneisen_parameter": 0.78, "slope_cm-1_per_GPa": 1.5, "kinetic_energy_and_motion": "O 95%"}, {"frequency_cm-1": 429, "symmetry": "Ag", "allowed_in": "Raman", "gruneisen_parameter": 0.87, "slope_cm-1_per_GPa": 2.0, "kinetic_energy_and_motion": "O 96%"}, {"frequency_cm-1": 520, "symmetry": "Ag", "allowed_in": "Raman", "gruneisen_parameter": 1.28, "slope_cm-1_per_GPa": 3.5, "kinetic_energy_and_motion": "O 98%; stretches Ta–O"}, {"frequency_cm-1": 628, "symmetry": "Ag", "allowed_in": "Raman", "gruneisen_parameter": 1.34, "slope_cm-1_per_GPa": 4.5, "kinetic_energy_and_motion": "O 97%; stretches Ta–O"}, {"frequency_cm-1": 831, "symmetry": "Ag", "allowed_in": "Raman", "gruneisen_parameter": 0.99, "slope_cm-1_per_GPa": 4.4, "kinetic_energy_and_motion": "O 98%; stretches Ta–O"}], "other_modes_as_cm-1_and_gruneisen_parameter": [[166, 0.8], [198, -0.34], [218, 0.63], [232, 1.05], [233, -1.3], [237, 0.71], [290, 2.85], [296, 0.48], [304, 0.77], [339, -0.11], [358, 2.29], [365, 1.64], [405, 2.17], [420, 1.24], [452, 2.28], [480, 1.54], [484, 1.42], [540, 1.58], [602, 1.56], [612, 1.49], [629, 1.67], [661, 1.58], [780, 0.95]], "bulk_modulus_GPa": 189, "percent_change_of_axes_for_1_percent_of_volume": {"a": 0.24, "b": 0.45, "c": 0.32}}, "ground_state": {"method": "r²SCAN", "program": "dft", "energy_above_hull_meV_per_atom": 0, "magnetic_order": "none"}, "notes_on_the_results": {"notes": ["A separate calculation of its harmonic spectrum, by frozen waves, found no imaginary mode at its own wavevectors.", "The remaining notes are on the crystal's structure and ground state.", "Learned potentials relaxed some other structures of this formula and put them higher, and DFT didn't calculate them, so one may still be lower."]}, "run_times": {"this_property": ["r²SCAN relaxation in a fixed cell, 7 runs (12 atoms, 300 k-points): from 6 s (1 step) to 40 s (5 steps) on 16 vCPUs, summing to 2.8 min.", "r²SCAN DFPT Γ-point phonons with their ground state, 3 runs (12 atoms, 72 k-points): 61 s to 2.0 min each on 16 vCPUs (AMD EPYC), summing to 4.6 min.", "Together these used 2.0 vCPU-hours."]}}